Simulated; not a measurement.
{"formula": "Ag3AuSe2", "space_group": "R32", "property": "Pockels effect", "method": {"name": "r²SCAN perturbation theory for χ⁽²⁾, the Raman tensors, the Born charges and the vibrations at Γ, in a clamped cell at 0 K and at low optical frequency", "program": "The DFT code, with our own scripts for combining those by Veithen, Gonze and Ghosez's formula", "known_error": "The error of these figures isn't known, since our tests against measurement counted no such run."}, "notes": ["A direction in square brackets is a lattice vector's.", "If spin–orbit coupling, which this response leaves out, makes the real gap narrower than r²SCAN's is without it, the electrons' response is probably larger, and if it closes or inverts the gap these values don't hold.", "The remaining notes are on the crystal's structure and ground state.", "r²SCAN puts Cu's and Ag's filled d levels too high, so such a compound's gap is typically 0.6 to 1.1 eV too narrow, and can close."], "caution": "Some of these results are doubtful; see the notes after them.", "values": {"largest_r_pm_per_V": null, "largest_n3r_pm_per_V": null, "largest_n3r_over_the_permittivity_along_the_field_pm_per_V": null}, "structure": {"cell": {"a": 7.378, "c": 8.516}, "sites": [["Ag", "9d", 0.7017, 0, 0], ["Au", "3b", 0, 0, 0.5], ["Se", "6c", 0, 0, 0.2092]], "relaxed_in": "r²SCAN", "starting_structure": "a calculated one from the Alexandria database"}, "ground_state": {"method": "r²SCAN", "program": "dft", "energy_above_hull_meV_per_atom": 34, "magnetic_order": "none"}, "notes_on_the_results": {"notes": ["This run failed a check, so its figures are only in these notes, as calculated, and aren't given as values. In r²SCAN the gap is only 0.18 eV, under our limit of 0.3 eV, below which a response of third order may be far off. In r²SCAN the least direct gap is only 0.69 eV, under our limit of 0.7 eV, below which a response of third order depends strongly on the gap, and may not be converged.", "The electrons' response keeps r²SCAN's own gap, which is about 0.2 eV on its k-mesh, though a mesh can miss the band edges. The cell is clamped, as above its acoustic resonances, so the part that a piezoelectric strain adds is left out.", "r in pm/V, with its electrons' and its ions' parts in brackets, and x along a and z along c: r₄₁ = +0.26 (0.00, +0.26), r₁₁ = −0.15 (+1.73, −1.88), and symmetry gives the rest.", "The largest coefficient for any polarisation of the light and direction of the field is 0.35 pm/V, for light polarised at θ = 53° from z and φ = −30° from x, and a field along [110]. The clamped permittivity along that field is 14.9.", "Of that coefficient, taken as positive, the electrons give −1.10 pm/V and the ions +1.45. The ions' largest part comes from the vibration at 117 cm⁻¹ (+1.35 pm/V, with its kinetic energy 64% on Se and 36% on Ag).", "The electrons' refractive index n at low frequency is 3.258 for light polarised across c and 3.696 along it. A field E changes the refractive index n by −n³rE/2.", "The product n³r reaches 14.0 pm/V, for about the same light and field as r.", "The ratio of n³r to the clamped permittivity along the field reaches 0.94 pm/V, for about the same light and field as r.", "The remaining notes are on the crystal's structure and ground state.", "The crystal lies 34 meV per atom above another structure of this formula, a measured one (COD 9004898) in space group I4_132."]}, "run_times": {"this_property": ["r²SCAN DFPT Raman tensors and χ⁽²⁾ with their ground state (6 atoms, 5×5×5 k-mesh, 10×10×10 k-mesh for the density and further k-points of its own for the field's response): 9.0 min on 16 vCPUs (Intel Xeon).", "r²SCAN DFPT Γ-point phonons, permittivity and Born charges with their ground state (6 atoms, 275 k-points, further k-points of its own for the field's response): 2.9 min on 16 vCPUs (Intel Xeon).", "Together these used 3.2 vCPU-hours."]}}